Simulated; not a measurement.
{"formula": "Fe2(SeO4)3", "space_group": "R-3", "property": "electric field gradients and quadrupole couplings", "method": {"name": "r²SCAN+U (U = 2.5 eV on Fe)", "program": "dft", "known_error": "In our tests on 74 crystals, none a known magnet or with a U, 83 quadrupole couplings lay typically 10% from the measured ones, but small ones can be far off, and in four salts with nearly degenerate d orbitals Fe's Mössbauer splittings were mostly 1.6 to 3 times too large."}, "notes": ["The gradients are for atoms at rest. Vzz is the tensor's principal value of largest size. A coupling is the size of eQVzz/h, for the isotope's tabulated quadrupole moment Q (Stone, IAEA, INDC(NDS)-0833, 2021). A site's number counts its element's sites in the structure's order.", "The gradients are those of the magnetic state, whose order, uneven filling of the orbitals or slight distortion can give a site a gradient or an asymmetry that the structure's symmetry forbids. Where it makes a site's atoms differ, the largest is given. An NQR line leaves out the hyperfine field of that order, which would split it.", "The remaining notes are on the crystal's structure and ground state.", "In our tests on oxides, the gap in r²SCAN with a U missed measured ones by 0.5 eV on average, and was about as often too wide as too narrow.", "r²SCAN+U can choose the wrong magnetic order, or give one to a crystal that really has none."], "caution": "Some of these results are doubtful; see the notes after them.", "values": {"sites": {"Fe1": {"Vzz_1e21_V_per_m2": -0.73, "asymmetry": 0.0}, "Fe2": {"Vzz_1e21_V_per_m2": 0.077, "asymmetry": 0.0}, "Se": {"Vzz_1e21_V_per_m2": 2.36, "asymmetry": 0.9}, "O1": {"Vzz_1e21_V_per_m2": 18.0, "asymmetry": 0.11, "Vzz_axis": "towards a neighbouring Se", "isotope": "17O", "quadrupole_coupling_size_MHz": 11.1, "highest_NQR_line_MHz": 3.33}, "O2": {"Vzz_1e21_V_per_m2": 17.9, "asymmetry": 0.26, "Vzz_axis": "towards a neighbouring Se", "isotope": "17O", "quadrupole_coupling_size_MHz": 11.1, "highest_NQR_line_MHz": 3.27}, "O3": {"Vzz_1e21_V_per_m2": 18.1, "asymmetry": 0.13, "Vzz_axis": "towards a neighbouring Se", "isotope": "17O", "quadrupole_coupling_size_MHz": 11.2, "highest_NQR_line_MHz": 3.35}, "O4": {"Vzz_1e21_V_per_m2": 17.7, "asymmetry": 0.16, "Vzz_axis": "towards a neighbouring Se", "isotope": "17O", "quadrupole_coupling_size_MHz": 10.9, "highest_NQR_line_MHz": 3.26}}}, "structure": {"cell": {"a": 8.526, "c": 23.195}, "sites": [["Fe", "6c", 0, 0, 0.1434], ["Fe", "6c", 0, 0, 0.35], ["Se", "18f", 0.0033, 0.2891, 0.7488], ["O", "18f", 0.0138, 0.8092, 0.1888], ["O", "18f", 0.0421, 0.2004, 0.0884], ["O", "18f", 0.0941, 0.2244, 0.3977], ["O", "18f", 0.0976, 0.2209, 0.7003]], "relaxed_in": "r²SCAN+U (U = 2.5 eV on Fe)", "starting_structure": "a guess, made by putting other elements into another crystal's structure, and relaxing or resizing it with learned potentials"}, "ground_state": {"method": "r²SCAN+U", "program": "dft", "energy_above_hull_meV_per_atom": 0, "magnetic_order": "ferrimagnetic"}, "notes_on_the_results": {"notes": ["By Löwdin's projections, O1's p orbital along the axis of Vzz holds 1.40 electrons, and the two across it 1.82 each on average; O2's p orbital along the axis of Vzz holds 1.38 electrons, and the two across it 1.80 each on average; O3's p orbital along the axis of Vzz holds 1.39 electrons, and the two across it 1.81 each on average. These counts move charge from anions to cations, so they compare only between sites with like neighbours, and to about 0.03 electron. In our tests such counts followed large changes of a gradient, but not always those of about 10%.", "Where the asymmetry is near 1, Vzz's sign and axis say little.", "The remaining notes are on the crystal's structure and ground state.", "Its opposed Fe moments are equal, as in an antiferromagnet, and it counts as ferrimagnetic only because no symmetry relates their sites."]}, "run_times": {"this_property": ["r²SCAN+U single point with electric field gradients (34 atoms, 98 k-points, spin-polarised): 43 s on 16 vCPUs (AMD EPYC).", "r²SCAN+U single point (34 atoms, 98 k-points, spin-polarised): 44 s on 16 vCPUs (AMD EPYC).", "Together these used 23 vCPU-minutes."]}}